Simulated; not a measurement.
{"series": "addition to dangling bonds, as the site's atoms change (reaction: SiHCl(g) → SiHCl*; crystal: Si; face: (001)-2×1; cover of the other sites: none; site: neighbouring atoms of two dimers in one row)", "what_changes": "the site's atoms", "about": "These values are gathered from the members' own records, and the series may have further members that aren't given here. A pair of members is compared in the methods that have both. The methods disagree on it if two put it in opposite orders, each by more than any stated margin, and it's otherwise too close to tell if one is within that margin. Signs are counted likewise. A percentage is null where the mean size is within the margin. Agreement between methods doesn't show that they're right.", "quantities": [{"quantity": "the largest rise on the whole way from the reactants to the products, any desorption included, in eV", "methods_and_checks": ["Plane-wave PAW DFT on slabs in the DFT code, with no zero-point terms. A learned potential proposed the structures, r²SCAN+rVV10 converged them, and any other method is a single point on those. This sort of step missed our check against measurements. Against the measured activation energy of acetylene's sticking on Si(001), with zero-point terms added and the lowest of our mechanisms, r²SCAN+rVV10 was 0.50 eV too low (311% of its size). On the same structures the error was 0.48 eV (302%) in HSE06-D3(BJ), 0.41 eV (255%) in rev-vdW-DF2, 0.01 eV (6%) in RPBE. An apparent activation energy of sticking is only a rough measure of the saddle's energy from the gas. RPBE has no dispersion term, so can put a state that dispersion binds, as it does a large adsorbed molecule, far too high. The methods' agreement is therefore also counted without it."], "members": [{"member": "at neighbouring atoms of two dimers in one row (bare Ge and bare Ge)", "note": "No saddle was found. Its own record lists a doubt.", "r²SCAN+rVV10": 0.0}, {"member": "at neighbouring atoms of two dimers in one row (bare Si and bare Si)", "note": "No saddle was found. Its own record lists a doubt.", "r²SCAN+rVV10": 0.0}]}, {"quantity": "the reaction energy, in eV", "methods_and_checks": ["Plane-wave PAW DFT on slabs in the DFT code, with no zero-point terms. A learned potential proposed the structures, r²SCAN+rVV10 converged them, and any other method is a single point on those. This sort of step missed our check against measurements. Against the measured activation energy of acetylene's sticking on Si(001), with zero-point terms added and the lowest of our mechanisms, r²SCAN+rVV10 was 0.50 eV too low (311% of its size). On the same structures the error was 0.48 eV (302%) in HSE06-D3(BJ), 0.41 eV (255%) in rev-vdW-DF2, 0.01 eV (6%) in RPBE. An apparent activation energy of sticking is only a rough measure of the saddle's energy from the gas. RPBE has no dispersion term, so can put a state that dispersion binds, as it does a large adsorbed molecule, far too high. The methods' agreement is therefore also counted without it."], "members": [{"member": "at neighbouring atoms of two dimers in one row (bare Ge and bare Ge)", "note": "Its own record lists a doubt.", "r²SCAN+rVV10": -2.91, "HSE06-D3(BJ)": -2.87, "rev-vdW-DF2": -2.25, "RPBE": -1.82}, {"member": "at neighbouring atoms of two dimers in one row (bare Si and bare Si)", "note": "Its own record lists a doubt.", "r²SCAN+rVV10": -3.34, "HSE06-D3(BJ)": -3.28, "rev-vdW-DF2": -2.72, "RPBE": -2.33}], "agreement": {"margin": 0.03, "all methods but RPBE": {"on_each_member's_sign": {"agree": 2, "disagree": 0}, "on_each_pair's_order": {"agree": 1, "disagree": 0}}, "all methods": {"on_each_member's_sign": {"agree": 2, "disagree": 0}, "on_each_pair's_order": {"agree": 1, "disagree": 0}}, "HSE06-D3(BJ) against r²SCAN+rVV10": {"on_each_member's_sign": {"agree": 2, "disagree": 0}, "on_each_pair's_order": {"agree": 1, "disagree": 0}, "mean_difference": 0.05, "mean_absolute_difference_as_percent_of_the_mean_size": 1.6, "mean_absolute_difference_in_changes_between_members_as_percent_of_their_mean_size": 4.7}, "rev-vdW-DF2 against r²SCAN+rVV10": {"on_each_member's_sign": {"agree": 2, "disagree": 0}, "on_each_pair's_order": {"agree": 1, "disagree": 0}, "mean_difference": 0.64, "mean_absolute_difference_as_percent_of_the_mean_size": 20.5, "mean_absolute_difference_in_changes_between_members_as_percent_of_their_mean_size": 9.3}, "RPBE against r²SCAN+rVV10": {"on_each_member's_sign": {"agree": 2, "disagree": 0}, "on_each_pair's_order": {"agree": 1, "disagree": 0}, "mean_difference": 1.05, "mean_absolute_difference_as_percent_of_the_mean_size": 33.6, "mean_absolute_difference_in_changes_between_members_as_percent_of_their_mean_size": 18.6}}}]}